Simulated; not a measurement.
{"material": "amorphous B₀.₇La₀.₃O₁.₅ on 4H-SiC", "family": "amorphous insulators on GaN and silicon carbide", "design": {"channel": "4H-SiC", "host": "B", "guest": "La", "share": 0.3, "nitrogen": 0}, "what": "one cell of amorphous B₀.₇La₀.₃O₁.₅", "formula": "La14B32O69", "method": "Quenched from the melt with the learned potential PET-MAD, which also gave the vibrations, and relaxed with its cell in r²SCAN (our DFT code). The gap with vibrations is from one snapshot, so its difference from the gap at rest is noisy. A gap is at Γ. It passes over one filled level for every 20 anions, and up to as many empty ones that are spread over fewer than ten atoms. The optical permittivity is from r²SCAN in VASP.", "check_against_measurements": {"summary": "Barriers for holes were compared with 18 photoemission values from three groups, mostly of simple oxides on GaN. A change of insulator within one group's values was 0.63 eV off, against 1.03 eV for predicting no change, but among the metal oxides alone it was hardly better than predicting no change. Barriers for electrons failed the same check (1.6 eV off, no better than no change), and oxynitrides, the interface's own dipole and the other properties are unchecked.", "properties": {"barrier for holes": {"bar": "missed, with an error in a change of 0.63 eV, where 0.5 was allowed and predicting no change gives 1.03", "least_change_taken_as_resolved": "0.65 eV"}}, "failed": {"barrier for electrons": "an error in a change of 1.63 eV, against a bar of 0.50 and 1.60 for predicting no change"}}, "known_limit": "Against 12 measured cases on GaN and SiC, ten of this method's conduction edges were within about 0.8 eV, as often high as low. MgO's was about 3 eV too low, and that of an oxide of Al and Ti 1.5 eV too high. So a change in the barrier for electrons between insulators was no better than predicting none.", "caveats": ["By our own rule, a cell is partly crystallised if its cations' strongest Bragg peak is over half a perfect crystal's. Glassy ones have 0.15 to 0.4 of it, and some lie between.", "The hybrid's gaps of these glasses can miss those of real films by about 2 eV either way. Silica's is 9.9 eV against a measured 8.9 (Afanas'ev and Stesmans, 2000), and MgO's barriers on GaN are 2.3 eV for holes and 0.1 for electrons, against a measured 1.2 and 2.8 (Supardan and colleagues, 2019)."], "quench_ps": 14.4, "partly_crystallised": false, "density_g_cm3": 3.681, "optical_permittivity_zz": 2.879, "gap_ev": {"r2scan": 4.852, "hse06": 6.1, "dielectric_dependent_pbe0": 7.765, "dielectric_dependent_pbe0_with_vibrations": 7.537}, "cations": {"B": {"anions_around": 3.094, "median_bond_angstrom": 1.387}, "La": {"anions_around": 8.071, "median_bond_angstrom": 2.559}}, "largest_force_left_ev_angstrom": 0.069, "structure_from_learned_potential": {"lattice_angstrom": [[11.59, 0.0, 0.0], [0.0, 11.59, 0.0], [0.0, 0.0, 11.59]], "sites_fractional": [["O", 0.4372, 0.289, 0.7274], ["B", 0.8223, 0.767, 0.6032], ["O", 0.5535, 0.7605, 0.5426], ["O", 0.7227, 0.9829, 0.281], ["B", 0.0607, 0.3391, 0.8796], ["O", 0.9654, 0.2883, 0.937], ["La", 0.2344, 0.6759, 0.2001], ["La", 0.8197, 0.6402, 0.1739], ["B", 0.4411, 0.8845, 0.1867], ["O", 0.9999, 0.0339, 0.4775], ["O", 0.5792, 0.1463, 0.4558], ["B", 0.6934, 0.0816, 0.2115], ["O", 0.3422, 0.6819, 0.4144], ["La", 0.3935, 0.8888, 0.445], ["O", 0.0306, 0.7145, 0.1503], ["La", 0.671, 0.5047, 0.9342], ["B", 0.9991, 0.7483, 0.044], ["B", 0.5102, 0.0724, 0.0824], ["O", 0.4822, 0.1614, 0.017], ["La", 0.2183, 0.0233, 0.1768], ["O", 0.5292, 0.9095, 0.2816], ["O", 0.3877, 0.5233, 0.2456], ["O", 0.4802, 0.7862, 0.1192], ["O", 0.9495, 0.5829, 0.7917], ["O", 0.7971, 0.3538, 0.8338], ["La", 0.1063, 0.31, 0.1423], ["O", 0.1832, 0.9501, 0.3974], ["O", 0.8524, 0.5885, 0.9779], ["B", 0.2684, 0.776, 0.9297], ["O", 0.2182, 0.2006, 0.2947], ["O", 0.6752, 0.5096, 0.5376], ["B", 0.024, 0.2405, 0.6908], ["O", 0.5289, 0.4412, 0.1029], ["O", 0.332, 0.6741, 0.9003], ["O", 0.251, 0.6945, 0.5973], ["O", 0.143, 0.663, 0.4169], ["O", 0.8235, 0.9547, 0.8936], ["B", 0.8582, 0.2688, 0.8815], ["La", 0.168, 0.02, 0.8642], ["O", 0.4859, 0.3112, 0.5283], ["O", 0.7943, 0.6517, 0.6009], ["B", 0.4123, 0.4673, 0.1338], ["B", 0.2949, 0.4278, 0.2571], ["O", 0.0516, 0.1369, 0.733], ["B", 0.4106, 0.1686, 0.7385], ["B", 0.9304, 0.448, 0.3594], ["La", 0.8969, 0.451, 0.6595], ["O", 0.5057, 0.8833, 0.7567], ["O", 0.2413, 0.8076, 0.0367], ["O", 0.9819, 0.556, 0.3542], ["O", 0.7254, 0.4598, 0.1399], ["B", 0.6429, 0.9003, 0.2521], ["O", 0.2198, 0.1679, 0.0399], ["O", 0.0316, 0.6963, 0.9419], ["B", 0.0925, 0.9919, 0.4395], ["B", 0.4824, 0.2084, 0.4689], ["O", 0.5913, 0.9571, 0.5188], ["O", 0.7298, 0.6048, 0.36], ["O", 0.6753, 0.8045, 0.1896], ["O", 0.7603, 0.0812, 0.523], ["B", 0.4477, 0.3622, 0.6332], ["B", 0.0509, 0.5924, 0.4478], ["O", 0.4683, 0.5293, 0.8804], ["B", 0.839, 0.0617, 0.9445], ["B", 0.6204, 0.4337, 0.1877], ["O", 0.1499, 0.3757, 0.9405], ["O", 0.334, 0.8621, 0.2456], ["O", 0.4283, 0.4752, 0.629], ["O", 0.0371, 0.9152, 0.7645], ["La", 0.4415, 0.6965, 0.7185], ["O", 0.8344, 0.4379, 0.4354], ["La", 0.4844, 0.511, 0.4265], ["O", 0.6364, 0.6683, 0.0504], ["B", 0.9172, 0.6463, 0.8915], ["B", 0.4462, 0.9648, 0.6995], ["O", 0.3823, 0.1728, 0.4146], ["La", 0.0804, 0.7305, 0.722], ["O", 0.7337, 0.8481, 0.612], ["O", 0.7354, 0.1831, 0.2411], ["O", 0.0534, 0.3416, 0.7578], ["B", 0.6902, 0.5954, 0.6245], ["O", 0.854, 0.7574, 0.8501], ["B", 0.3037, 0.2461, 0.3573], ["B", 0.7467, 0.5227, 0.4353], ["O", 0.0581, 0.9972, 0.0457], ["B", 0.246, 0.6763, 0.4831], ["O", 0.3379, 0.3633, 0.1521], ["B", 0.6255, 0.8498, 0.5624], ["O", 0.9292, 0.8059, 0.5941], ["O", 0.4265, 0.9914, 0.1175], ["O", 0.184, 0.4705, 0.2414], ["O", 0.0051, 0.1141, 0.2063], ["B", 0.9784, 0.0603, 0.1035], ["O", 0.5955, 0.4137, 0.2988], ["O", 0.9618, 0.3563, 0.2991], ["B", 0.3891, 0.5802, 0.9468], ["O", 0.3556, 0.9376, 0.6289], ["O", 0.2427, 0.8316, 0.8299], ["O", 0.8702, 0.0805, 0.055], ["O", 0.0333, 0.5591, 0.5561], ["La", 0.8741, 0.1817, 0.373], ["O", 0.4813, 0.085, 0.6983], ["O", 0.3166, 0.149, 0.8037], ["B", 0.8585, 0.8437, 0.9273], ["O", 0.6225, 0.0523, 0.1204], ["O", 0.3227, 0.3644, 0.3634], ["B", 0.5912, 0.7512, 0.1149], ["O", 0.6349, 0.598, 0.7235], ["O", 0.901, 0.8231, 0.0376], ["O", 0.8229, 0.1529, 0.8694], ["La", 0.3543, 0.2901, 0.9527], ["O", 0.3523, 0.5431, 0.0516], ["La", 0.8966, 0.0061, 0.6726], ["B", 0.6489, 0.0628, 0.5032], ["O", 0.9565, 0.2599, 0.597]]}, "structure_after_r2scan": {"lattice_angstrom": [[11.806, -0.078, -0.015], [-0.078, 11.214, -0.08], [-0.015, -0.08, 11.568]], "sites_fractional": [["O", 0.423, 0.2925, 0.7208], ["B", 0.825, 0.7544, 0.6047], ["O", 0.5626, 0.7408, 0.5418], ["O", 0.729, 0.0084, 0.2744], ["B", 0.0613, 0.3375, 0.8711], ["O", 0.9703, 0.2796, 0.9281], ["La", 0.2289, 0.6857, 0.2147], ["La", 0.819, 0.6421, 0.1811], ["B", 0.4545, 0.9019, 0.1785], ["O", 0.9935, 0.0123, 0.4608], ["O", 0.5667, 0.1327, 0.4488], ["B", 0.699, 0.1083, 0.202], ["O", 0.3333, 0.7038, 0.4307], ["La", 0.3987, 0.9149, 0.4349], ["O", 0.0335, 0.7204, 0.159], ["La", 0.6678, 0.5015, 0.94], ["B", 0.9996, 0.7442, 0.0509], ["B", 0.5157, 0.0964, 0.0772], ["O", 0.4904, 0.1867, 0.0095], ["La", 0.2208, 0.0215, 0.1652], ["O", 0.5398, 0.9288, 0.2757], ["O", 0.3831, 0.5358, 0.2543], ["O", 0.4989, 0.8096, 0.103], ["O", 0.9567, 0.5568, 0.8052], ["O", 0.7972, 0.3415, 0.8356], ["La", 0.1046, 0.3151, 0.1402], ["O", 0.1797, 0.9405, 0.3825], ["O", 0.8596, 0.5646, 0.9923], ["B", 0.2673, 0.7844, 0.9343], ["O", 0.2186, 0.1994, 0.2906], ["O", 0.675, 0.4977, 0.5408], ["B", 0.0312, 0.2323, 0.675], ["O", 0.5224, 0.4584, 0.1095], ["O", 0.3391, 0.6879, 0.903], ["O", 0.2429, 0.6794, 0.6145], ["O", 0.1386, 0.6688, 0.4316], ["O", 0.8106, 0.9334, 0.8968], ["B", 0.8625, 0.2571, 0.8783], ["La", 0.1572, 0.0272, 0.862], ["O", 0.4893, 0.3105, 0.5272], ["O", 0.7946, 0.6375, 0.6172], ["B", 0.4078, 0.4814, 0.1399], ["B", 0.2944, 0.4336, 0.2622], ["O", 0.0688, 0.1251, 0.7032], ["B", 0.4047, 0.1675, 0.7341], ["B", 0.9293, 0.4494, 0.3631], ["La", 0.8899, 0.4381, 0.6621], ["O", 0.5155, 0.8865, 0.7599], ["O", 0.2407, 0.8155, 0.0425], ["O", 0.9783, 0.5625, 0.3624], ["O", 0.7147, 0.4654, 0.1468], ["B", 0.6514, 0.9195, 0.2481], ["O", 0.2181, 0.1721, 0.0352], ["O", 0.0322, 0.6844, 0.9522], ["B", 0.0869, 0.9757, 0.4233], ["B", 0.4786, 0.2058, 0.4667], ["O", 0.5957, 0.946, 0.5169], ["O", 0.7278, 0.6051, 0.3687], ["O", 0.6846, 0.8184, 0.1894], ["O", 0.7523, 0.0901, 0.5226], ["B", 0.4445, 0.3652, 0.6271], ["B", 0.0471, 0.5947, 0.4586], ["O", 0.4578, 0.5241, 0.889], ["B", 0.837, 0.0438, 0.9429], ["B", 0.6107, 0.4407, 0.1933], ["O", 0.1476, 0.3806, 0.933], ["O", 0.3517, 0.869, 0.2381], ["O", 0.4271, 0.4822, 0.6222], ["O", 0.0195, 0.9109, 0.7774], ["La", 0.4342, 0.6998, 0.7148], ["O", 0.8326, 0.4325, 0.4341], ["La", 0.4898, 0.5302, 0.4292], ["O", 0.6513, 0.6828, 0.041], ["B", 0.9214, 0.623, 0.9039], ["B", 0.4518, 0.9582, 0.6966], ["O", 0.3759, 0.1698, 0.4162], ["La", 0.0733, 0.7196, 0.7335], ["O", 0.7405, 0.8399, 0.6011], ["O", 0.7442, 0.2123, 0.2307], ["O", 0.0558, 0.333, 0.7489], ["B", 0.6884, 0.5812, 0.6338], ["O", 0.854, 0.7307, 0.8576], ["B", 0.3012, 0.2466, 0.3566], ["B", 0.7448, 0.517, 0.4397], ["O", 0.0555, 0.9937, 0.0421], ["B", 0.2399, 0.6825, 0.4989], ["O", 0.3353, 0.3723, 0.153], ["B", 0.6318, 0.8358, 0.5568], ["O", 0.9309, 0.7937, 0.5968], ["O", 0.433, 0.0149, 0.1166], ["O", 0.1844, 0.4758, 0.2479], ["O", 0.0035, 0.1159, 0.2018], ["B", 0.9761, 0.0562, 0.1006], ["O", 0.5848, 0.4159, 0.3029], ["O", 0.9655, 0.3576, 0.3008], ["B", 0.3874, 0.5899, 0.9533], ["O", 0.3677, 0.9094, 0.627], ["O", 0.232, 0.8364, 0.8353], ["O", 0.868, 0.0684, 0.0537], ["O", 0.0275, 0.5535, 0.564], ["La", 0.8739, 0.1775, 0.3686], ["O", 0.4719, 0.0847, 0.6837], ["O", 0.3208, 0.1418, 0.808], ["B", 0.8529, 0.824, 0.9313], ["O", 0.6264, 0.0749, 0.1139], ["O", 0.3225, 0.3675, 0.3658], ["B", 0.6057, 0.7687, 0.1054], ["O", 0.6345, 0.5791, 0.7327], ["O", 0.8984, 0.8121, 0.0421], ["O", 0.833, 0.1348, 0.8629], ["La", 0.3505, 0.3038, 0.947], ["O", 0.3502, 0.5624, 0.0609], ["La", 0.8974, 0.0004, 0.6653], ["B", 0.6454, 0.0597, 0.5008], ["O", 0.9561, 0.25, 0.5872]]}, "run_times": ["r²SCAN and HSE06 on the channel's crystal in our DFT code (8 atoms): 8 s on 16 vCPUs (Intel Xeon).", "melt, quench and vibrations of the glass with PET-MAD, 6 runs (115 atoms): 2,564 to 2,788 s each on 4 vCPUs (AMD EPYC).", "r²SCAN relaxation of the glass in our DFT code, 6 runs (115 atoms): 233 to 749 s each on 16 vCPUs (AMD EPYC).", "levels of the glass in our DFT code, once with HSE06 and twice with dielectric-dependent PBE0, 6 runs (115 atoms): 263 to 948 s each on 16 vCPUs (AMD EPYC, Intel Xeon).", "melt and quench of the insulator on the channel with PET-MAD, 10 runs (290 atoms): 742 to 2,698 s each on 16 vCPUs (AMD EPYC, Intel Xeon).", "r²SCAN relaxation of the stack in our DFT code, 10 runs (386 atoms): 237 to 485 s each on 16 vCPUs (AMD EPYC, Intel Xeon)."]}